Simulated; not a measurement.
{"series": "Loss of Cl from InClₙMe₃₋ₙ as a radical, in the gas", "what_changes": "the number of Cl ligands, n", "about": "These values are gathered from the members' own records, and the series may have further members that aren't given here. A pair of members is compared in the methods that have both. The methods disagree on it if two put it in opposite orders, each by more than any stated margin, and it's otherwise too close to tell if one is within that margin. Signs are counted likewise. A percentage is null where the mean size is within the margin. Agreement between methods doesn't show that they're right.", "quantities": [{"quantity": "the reaction's enthalpy at 298 K, in kJ/mol", "methods_and_checks": ["Single points, in Gaussian bases, on PBE0-D3(BJ) structures, with shared vibrational and spin–orbit terms. CCSD(T) is in a triple-zeta basis, with MP2's correction to quadruple zeta. A member may never have been made. The check that follows covers only the members that are marked as within it. On 36 measured main-group bond enthalpies (nearly all to H, halogens or alkyls, and none of them to Ga or In), ωB97M-V is off by a mean of 10 kJ/mol (3.1%), and passes the marks that were set beforehand."], "members": [{"member": "InMe2Cl", "ωB97M-V": 425.4, "PBE0-D3(BJ)": 417.7, "r²SCAN-D4": 418.9, "ωB97M(2)": 422.6, "CCSD(T)": 417.0}, {"member": "InMeCl2", "ωB97M-V": 388.6, "PBE0-D3(BJ)": 379.2, "r²SCAN-D4": 378.6, "ωB97M(2)": 386.2, "CCSD(T)": 378.8}, {"member": "InCl3", "ωB97M-V": 361.9, "PBE0-D3(BJ)": 352.0, "r²SCAN-D4": 352.8, "ωB97M(2)": 360.0, "CCSD(T)": 353.5}], "agreement": {"margin": 4.0, "all methods": {"on_each_member's_sign": {"agree": 3, "disagree": 0}, "on_each_pair's_order": {"agree": 3, "disagree": 0}}, "PBE0-D3(BJ) against ωB97M-V": {"on_each_member's_sign": {"agree": 3, "disagree": 0}, "on_each_pair's_order": {"agree": 3, "disagree": 0}, "mean_difference": -9.0, "mean_absolute_difference_as_percent_of_the_mean_size": 2.3, "mean_absolute_difference_in_changes_between_members_as_percent_of_their_mean_size": 3.5}, "r²SCAN-D4 against ωB97M-V": {"on_each_member's_sign": {"agree": 3, "disagree": 0}, "on_each_pair's_order": {"agree": 3, "disagree": 0}, "mean_difference": -8.53, "mean_absolute_difference_as_percent_of_the_mean_size": 2.2, "mean_absolute_difference_in_changes_between_members_as_percent_of_their_mean_size": 5.5}, "ωB97M(2) against ωB97M-V": {"on_each_member's_sign": {"agree": 3, "disagree": 0}, "on_each_pair's_order": {"agree": 3, "disagree": 0}, "mean_difference": -2.37, "mean_absolute_difference_as_percent_of_the_mean_size": 0.6, "mean_absolute_difference_in_changes_between_members_as_percent_of_their_mean_size": 1.4}, "CCSD(T) against ωB97M-V": {"on_each_member's_sign": {"agree": 3, "disagree": 0}, "on_each_pair's_order": {"agree": 3, "disagree": 0}, "mean_difference": -8.87, "mean_absolute_difference_as_percent_of_the_mean_size": 2.3, "mean_absolute_difference_in_changes_between_members_as_percent_of_their_mean_size": 2.2}}}, {"quantity": "the length of the bond that breaks, in Å", "methods_and_checks": ["Relaxed in PBE0-D3(BJ), in the DFT code. On 33 measured gas-phase bond lengths, PBE0-D3(BJ) is off by a mean of 0.009 Å (0.5%), and passes the marks that were set beforehand."], "members": [{"member": "InMe2Cl", "PBE0-D3(BJ)": 2.374}, {"member": "InMeCl2", "PBE0-D3(BJ)": 2.325}, {"member": "InCl3", "PBE0-D3(BJ)": 2.295}]}]}